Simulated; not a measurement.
{"formula": "K2PbF6", "space_group": "P-3m1", "property": "band gap under pressure", "method": {"name": "r²SCAN, from cells of slightly less and more volume with the shape and atoms relaxed, at 0 K", "program": "dft", "known_error": "In our tests of r²SCAN on nine mostly stiff crystals without moments, the gap's dE/d ln V was on average 1.0 eV from the measured one and its dE/dP 7 meV per GPa, though a soft crystal's error per GPa can be many times that."}, "notes": ["The slopes leave out spin–orbit coupling, which can change them.", "The remaining notes are on the crystal's structure and ground state.", "The gap of a halide in r²SCAN is typically 25 to 35% too narrow, by our tests."], "caution": "Some of these results are doubtful; see the notes after them.", "values": {"gap_slope_with_pressure_meV_per_GPa": -0.1, "gap_slope_with_log_volume_eV": 0.0, "least_direct_gap_slope_with_log_volume_eV": -0.16, "hydrostatic_bulk_modulus_GPa": 29.9}, "structure": {"cell": {"a": 6.019, "c": 4.565}, "sites": [["K", "2d", "1/3", "2/3", 0.2906], ["Pb", "1a", 0, 0, 0], ["F", "6i", 0.1692, 0.8308, 0.7608]], "relaxed_in": "r²SCAN", "starting_structure": "a calculated one, made by putting other elements into a structure from the Materials Project or the Crystallography Open Database and relaxing it with the learned potential PET-OMat"}, "ground_state": {"method": "r²SCAN", "program": "dft", "energy_above_hull_meV_per_atom": 0, "band_gap_eV": 4.24, "band_gap_with_spin_orbit_eV": 4.25, "magnetic_order": "none"}, "notes_on_the_results": {"notes": ["With 2% less and more volume (steps of 0.02 in ln V), and the shape and atoms relaxed, the pressure changes by +0.63 and −0.56 GPa, which is a bulk modulus of 29.9 GPa. Each 1% of volume changes a by 0.27% and c by 0.46%.", "The r²SCAN gap changes by 0 meV when squeezed and by 0 meV when stretched, so dE/d ln V is 0.00 eV and dE/dP is −0.1 meV per GPa.", "The least direct gap changes by +3 meV when squeezed and by −4 meV when stretched, so its dE/d ln V is −0.16 eV and its dE/dP is 5.5 meV per GPa.", "A slope of under 1 eV in the volume is within the method's error, so even its sign is unsure."]}, "run_times": {"this_property": ["r²SCAN relaxation in a fixed cell, 5 runs (9 atoms, 252 k-points): from 8 s (1 step) to 22 s (4 steps) on 4 vCPUs (Intel Xeon), summing to 68 s.", "r²SCAN single point with band energies, 3 runs (9 atoms, 80 k-points, bands at 57 k-points): 9 to 10 s each on 4 vCPUs (Intel Xeon), summing to 29 s.", "Together these used 6.5 vCPU-minutes."]}}